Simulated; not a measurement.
{"formula": "Na2AgPdCl6", "space_group": "P1", "property": "effective masses", "method": {"name": "r²SCAN without spin–orbit coupling or phonons, as the bare bands' conductivity masses, averaged over each edge's carriers at 300 K", "program": "The DFT code and BoltzTraP2 26.3.1", "known_error": "We have no test on magnets, whose masses depend strongly on the functional."}, "notes": ["A carrier's mass is the harmonic mean over directions.", "The distance to the next band is the least at one k-point, among the states within 0.1 eV of the edge.", "The moments are held in their order, which a real crystal may have lost at 300 K. Another order, even of nearly the same energy, can halve or double a heavy mass.", "The remaining notes are on the crystal's structure and ground state.", "r²SCAN can choose the wrong magnetic order, or give one to a crystal that really has none."], "caution": "Some of these results are doubtful; see the notes after them.", "structure": {"cell": {"a": 6.661, "b": 6.731, "c": 6.975, "alpha": 63.19, "beta": 62.17, "gamma": 61.59}, "sites": [["Na", "1a", 0, 0, 0], ["Na", "1a", 0.4832, 0.4883, 0.5214], ["Ag", "1a", 0.1969, 0.1928, 0.4019], ["Pd", "1a", 0.69, 0.6888, 0.9157], ["Cl", "1a", 0.0315, 0.8111, 0.6888], ["Cl", "1a", 0.3438, 0.5749, 0.149], ["Cl", "1a", 0.4345, 0.0532, 0.666], ["Cl", "1a", 0.5751, 0.9093, 0.1578], ["Cl", "1a", 0.8122, 0.4512, 0.6874], ["Cl", "1a", 0.9209, 0.3253, 0.1817]], "relaxed_in": "r²SCAN", "starting_structure": "a calculated one from the Alexandria database"}, "values": {"electron_mass_mₑ": 1.6, "electron_masses_by_direction_mₑ": {"at 20° from [1−11]": 0.95, "at 15° from the normal to the bc plane": 2.0, "at 3° from b": 3.0}, "electron_density_of_states_mass_mₑ": 2.1, "effective_density_of_conduction_states_at_300_K_per_cm3": 7.5e+19, "distance_to_the_next_conduction_band_of_its_spin_eV": 0.52, "hole_mass_mₑ": 1.1, "hole_masses_by_direction_mₑ": {"at 8° from [1−11]": 0.65, "at 10° from [1−1−1]": 1.4, "at 10° from [11−1]": 2.2}, "hole_density_of_states_mass_mₑ": 1.5, "effective_density_of_valence_states_at_300_K_per_cm3": 4.8e+19, "distance_to_the_next_valence_band_of_its_spin_eV": 0.72}, "ground_state": {"method": "r²SCAN", "program": "dft", "energy_above_hull_meV_per_atom": 18, "magnetic_order": "antiferromagnetic"}, "notes_on_the_results": {"notes": ["The gap of these bands, 0.16 eV, is well under HSE06's, 0.94, so their edges may be other states than the real ones, or have other shapes.", "The magnetic cell is twice as large as the crystal's primitive cell. That folds the bands, so the next band can be the same one, brought from another wavevector.", "The remaining notes are on the crystal's structure and ground state.", "Against the structure on which the magnetic orders were first compared, the lowest one's relaxation shifts atoms by up to 0.04 Å.", "Without a U, the gap in r²SCAN of a compound with moments on an open d shell can be several times too narrow."]}, "run_times": {"this_property": ["r²SCAN single point with band energies, 5 runs (20 atoms, 192 k-points, spin-polarised): from 1.8 min (bands at 285 k-points) to 2.8 min (bands at 264 k-points) on 16 vCPUs, summing to 11 min.", "BoltzTraP2, band interpolation and Boltzmann transport (20 atoms, 6 bands, 570 irreducible k-points): 9 s on 4 vCPUs (Intel Xeon).", "Together these used 3.0 vCPU-hours."]}}